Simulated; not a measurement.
{"formula": "CaAl2Si2O8", "space_group": "P-1", "property": "band gap under pressure", "method": {"name": "r²SCAN, from cells of slightly less and more volume with the shape and atoms relaxed, at 0 K", "program": "dft", "known_error": "In our tests of r²SCAN on nine mostly stiff crystals without moments, the gap's dE/d ln V was on average 1.0 eV from the measured one and its dE/dP 7 meV per GPa, though a soft crystal's error per GPa can be many times that."}, "notes": ["The remaining notes are on the crystal's structure and ground state.", "The gap in r²SCAN is typically 20 to 30% too narrow, by our tests."], "structure": {"cell": {"a": 8.149, "b": 8.765, "c": 9.474, "alpha": 89.68, "beta": 82.3, "gamma": 84.89}, "sites": [["Ca", "2i", 0.1892, 0.0816, 0.0767], ["Ca", "2i", 0.2677, 0.4224, 0.5], ["Al", "2i", 0.0238, 0.7778, 0.555], ["Al", "2i", 0.1114, 0.7278, 0.0475], ["Al", "2i", 0.3802, 0.4324, 0.8101], ["Al", "2i", 0.4997, 0.0598, 0.3112], ["Si", "2i", 0.0016, 0.4458, 0.2061], ["Si", "2i", 0.1064, 0.07, 0.706], ["Si", "2i", 0.4044, 0.7607, 0.4459], ["Si", "2i", 0.4762, 0.7462, 0.9544], ["O", "2i", 0.0066, 0.0651, 0.331], ["O", "2i", 0.0088, 0.7002, 0.8982], ["O", "2i", 0.026, 0.12, 0.8703], ["O", "2i", 0.0664, 0.3778, 0.3531], ["O", "2i", 0.089, 0.2071, 0.5901], ["O", "2i", 0.1337, 0.5592, 0.1377], ["O", "2i", 0.1828, 0.4658, 0.7539], ["O", "2i", 0.2282, 0.6983, 0.5108], ["O", "2i", 0.2924, 0.8255, 0.0217], ["O", "2i", 0.295, 0.0102, 0.7122], ["O", "2i", 0.3725, 0.9148, 0.3596], ["O", "2i", 0.3955, 0.2802, 0.9289], ["O", "2i", 0.4329, 0.1314, 0.1536], ["O", "2i", 0.4455, 0.5958, 0.8723], ["O", "2i", 0.4748, 0.2154, 0.4325], ["O", "2i", 0.4974, 0.3887, 0.6414]], "relaxed_in": "r²SCAN", "starting_structure": "a calculated one from the Materials Project"}, "values": {"gap_slope_with_pressure_meV_per_GPa": 55.0, "gap_slope_with_log_volume_eV": -4.79, "least_direct_gap_slope_with_log_volume_eV": -4.79, "hydrostatic_bulk_modulus_GPa": 86.9}, "measured": ["Measured: bulk modulus 83.1 GPa (anorthite P-1, single crystal, isothermal, K' fixed at 4, Al-Si order parameter 0.85, single-crystal X-ray diffraction).", "Measured: bulk modulus 84.2 GPa (anorthite, single crystal, 298 K, adiabatic)."], "ground_state": {"method": "r²SCAN", "program": "dft", "energy_above_hull_meV_per_atom": 4, "band_gap_eV": 5.61, "magnetic_order": "none"}, "notes_on_the_results": {"notes": ["With 2% less and more volume (steps of 0.02 in ln V), and the shape and atoms relaxed, the pressure changes by +1.81 and −1.66 GPa, which is a bulk modulus of 86.9 GPa. Each 1% of volume changes a by 0.43%, b by 0.20% and c by 0.35%, and the angles too.", "The r²SCAN gap changes by +95 meV when squeezed and by −96 meV when stretched, so dE/d ln V is −4.79 eV and dE/dP is 55.0 meV per GPa.", "The gap stays direct, so the least direct gap has nearly the same slope."]}, "run_times": {"this_property": ["r²SCAN relaxation in a fixed cell, 9 runs (52 atoms, 60 k-points): from 53 s (4 steps) to 94 s (5 steps) on 16 vCPUs (AMD EPYC), summing to 11 min.", "r²SCAN single point with band energies, 3 runs (52 atoms, 16 k-points, bands at 64 k-points): 43 to 45 s each on 16 vCPUs (AMD EPYC), summing to 2.2 min.", "Together these used 3.6 vCPU-hours."]}}